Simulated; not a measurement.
{"formula": "YSc2Ru", "space_group": "P4/mmm", "property": "vacancy", "of": {"defect": "Ru vacancy", "charge": 0}, "method": {"name": "r²SCAN supercell, relaxed in a fixed cell", "program": "dft", "known_error": "In 25 pure metals the vacancy's energy was 0.3 eV from the measured one on average and up to 1.1 eV off; no alloy or metallic compound was checked, and of magnetic compounds only two oxides, whose O vacancies were 0.3 and 0.9 eV too high."}, "notes": ["It is in a supercell of 48 atoms that repeats every 10.8 Å.", "In the compound the chemical potential of Ru is at most its element's, and wherever it is lower, the vacancy costs less by as much."], "structure": {"cell": {"a": 3.257, "c": 8.563}, "sites": [["Y", "1a", 0, 0, 0], ["Sc", "2h", 0.5, 0.5, 0.3234], ["Ru", "1b", 0, 0, 0.5]], "relaxed_in": "r²SCAN", "starting_structure": "a calculated one from the Alexandria database"}, "values": {"formation_energy_with_its_atom_put_in_its_element_eV": 2.1, "the_same_with_no_atom_moved_eV": 2.21, "element_as": "hcp Ru (space group P6_3/mmc)", "change_of_net_moment_muB": 0.0}, "ground_state": {"method": "r²SCAN", "program": "dft", "energy_above_hull_meV_per_atom": 63, "magnetic_order": "none"}, "notes_on_the_results": {"notes": ["Relaxing moves the nearest atoms: 8 Sc by 0.01 Å inwards; 4 Ru by under 0.01 Å.", "A learned potential (PET-OMat) gave DFT its first guess, and found no other low minimum by pushing the atoms around this vacancy."]}, "run_times": {"this_property": ["The learned potential PET-OMat, relaxations of a supercell with a vacancy (47 atoms, 1 defect position): 34 s on 16 vCPUs (AMD EPYC).", "r²SCAN relaxation in a fixed cell, 2 runs (18 k-points, 4 steps): 40 s (48 atoms) and 47 s (47 atoms) on 16 vCPUs.", "r²SCAN single point, 4 runs (47 atoms): from 37 s (18 k-points) to 4.7 min (18 k-points, spin-polarised) on 16 vCPUs, summing to 8.8 min.", "r²SCAN single point, 2 runs (4 atoms): 16 s (216 k-points) and 38 s (1,728 k-points) on 4 vCPUs (AMD EPYC).", "Together these used 2.9 vCPU-hours.", "Its runs, timed or not, include those on the perfect crystal, but not any shared ones behind its element's energy."]}}